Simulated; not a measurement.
{"subject": "Diffusion of one Mn adatom on Ir(111)", "series": ["Adatoms on Ir(111), in which the adatom changes", "Mn adatoms on metals' close-packed faces, in which the substrate's metal changes"], "substrate": "The cell has Ir₆₄ and one adatom, in 10.84 × 10.84 Å at 60°, and is 22.1 Å high. It was cut from the fcc crystal (a = 3.834 Å in r²SCAN+rVV10), with close-packed rows along x, and its lowest 32 atoms are held. The clean slab was relaxed in each semilocal method, also from one random shake, which found nothing lower by over 0.02 eV. No other reconstruction was tried, whatever the real face does.", "method": {"r²SCAN+rVV10": "Plane-wave PAW in the DFT code, with a cutoff of 570 eV (the middle of a smooth one), 3 × 3 k-points centred on Γ, Gaussian smearing of 0.15 eV extrapolated to zero, and a dipole correction. Spin is collinear, with a free moment. Each site and saddle is converged to 0.03 eV/Å on DFT's own forces, and each saddle's DFT curvature along its path is negative or nearly zero, unless a doubt says otherwise. Forces had an SCF tolerance of 1e-6 eV an atom, which is looser than the default. Each energy had the default, and the program's search for lower electronic states.", "PBEsol": "Converged in the same way at its own lattice constant (-0.1%), with a cutoff of 420 eV. Its points began at r²SCAN+rVV10's, and it had no search of its own for other sites or paths.", "RPBE": "Converged in the same way at its own lattice constant (+1.4%), with a cutoff of 420 eV. Its points began at r²SCAN+rVV10's, and it had no search of its own for other sites or paths.", "search": "The learned potential PET-OMat-S v1.0.0, corrected to this case's 9 r²SCAN+rVV10 points, proposed the structures. From 6 unlike places it found 2 sites and traced 2 paths between sites, and 4 exchanges with one surface atom, of which DFT followed the lowest if it came within about 0.6 eV of the hops. Every energy here is DFT's, but which sites a saddle joins, and the stability of each point in other directions, rest on that corrected potential. An exchange that DFT didn't follow can still end far below the adatom's lowest site.", "left_out": "The energies have no zero-point or thermal part, and no spin–orbit coupling. The cell is neutral, and the surface has no defects but those named."}, "known_errors": ["Against 87 measured barriers on flat faces, mostly of metals, r²SCAN+rVV10's median error is 26% (0.08 eV), more often too high than too low, which misses our mark of 20%. Between cases that share an adatom or a substrate and differ by over 0.1 eV, it has the right order in 169 of 186 pairs, with a mean error of 47% of the mean difference. The measurements have errors too, and those of different laboratories sometimes differ severalfold. On the 67 that all three have, the median errors are 25% in r²SCAN+rVV10, 26% in PBEsol and 19% in RPBE.", "Against 26 measured adsorption energies of metal atoms, nearly all on metals, r²SCAN+rVV10's median error is 26% (0.53 eV; always guessing the measured median gives 15%), and it binds too strongly in 21. That misses our mark of 10%.", "A harder search from other starts, begun on another potential, was made for 24 random cases of this sort. It changed none of 31 barriers by over 0.03 eV, and 2 more had a value in only one of the searches. Rearranged structures are only met by chance, and it met one over 0.1 eV below the usual search's lowest in 1 of those cases. In one its lowest site was 1.6 eV (20%) higher.", "In 15 random cases on flat metals, two more layers with a finer k-mesh and more vacuum changed barriers by a mean of 0.01 eV (2% of their mean size) and at most 0.03 eV, and adsorption energies by a mean of 0.04 eV (1% or less of their mean size) and at most 0.14 eV. In 1 case the larger cell gave no barrier. In one more the two cells' lowest sites were unlike structures, 2.8 eV apart.", "In 11 random cases on flat metals, a wider cell changed barriers by a mean of 0.01 eV (3% of their mean size) and at most 0.07 eV, and adsorption energies by a mean of 0.04 eV (1% of their mean size) and at most 0.11 eV. In one more the two cells' lowest sites were unlike structures, 1.1 eV apart."], "meanings": "An adsorption energy is from the clean slab and the free atom, and is negative where the atom binds. A barrier for hopping is the highest saddle on the lowest route that was found from the adatom's lowest site to a copy of it, less that site's energy. A structure counts as rearranged, and not as a site, if an atom of the slab has left its place, or if the adatom lies over 2 Å below where it would touch the slab from above (by covalent radii).", "energies_eV": {"barrier for hopping, in the easiest direction": {"r²SCAN+rVV10": 0.18, "PBEsol": 0.213, "RPBE": 0.177}, "adsorption energy": {"r²SCAN+rVV10": -3.951, "PBEsol": -4.198, "RPBE": -3.285}}, "agreement_between_methods": ["The barrier for hopping spans 0.036 eV among these 3 methods, or 19% of their mean size.", "The adsorption energy spans 0.913 eV among these 3 methods, or 24% of their mean size.", "They agree on the sign of each energy that more than one of them gives."], "rates_per_second": {"about": "At 25, 100, 250 and 400 °C, for crossing one copy of that saddle from the site that its barrier counts from, by transition-state theory with no tunnelling or recrossing. Every method takes r²SCAN+rVV10's prefactors, which treat the adatom alone, on a held slab, as a quantum harmonic oscillator. The prefactors haven't been checked against measurements, and an error of 0.1 eV in a barrier changes a rate 49-fold at 25 °C and 5.6-fold at 400 °C.", "hopping, in the easiest direction": {"prefactor": "2.5e12, 2.5e12, 2.5e12, 2.5e12 (from vibrations of 3.2, 3.2 and 6.6 THz at the site, and 4.0 and 6.6 THz across the saddle)", "r²SCAN+rVV10": "2.2e9, 9.1e9, 4.5e10, 1.1e11", "PBEsol": "6.2e8, 3.3e9, 2.2e10, 6.2e10", "RPBE": "2.5e9, 1.0e10, 4.8e10, 1.2e11", "fastest_over_slowest": "4.1, 3.1, 2.2, 1.9"}}, "routes_in_r²SCAN+rVV10": {"barrier for hopping, in the easiest direction": "Routes of this height span the whole plane. On the corrected potential one of them has 2 moves, of 1.6 and 1.6 Å, and advances by (1.4, 2.3) Å."}, "sites_and_saddles_in_r²SCAN+rVV10": {"lowest site": {"place": "an hcp hollow (above an atom of the second layer)", "nearest_neighbours_A": "3 Ir at 2.53", "height_over_the_clean_slab's_outermost_atom_A": 1.97, "most_displaced_atom_of_the_slab": "Ir, by 0.07 Å", "adatom's_Bader_charge_e": 0.83, "adatom's_Hirshfeld_moment_muB": 4.43, "cell's_moment_muB": 3.99, "change_in_the_work_function_eV": -0.88, "atoms_around_the_adatom_A": "Mn 0.00 0.00 0.00; Ir -1.41 0.81 -1.94; Ir 1.41 0.81 -1.94; Ir 0.00 -1.63 -1.94; Ir -2.72 -1.57 -1.97; Ir 0.00 3.14 -1.97; Ir 2.72 -1.57 -1.97; Ir 0.00 0.00 -4.13"}, "saddle of the hop": {"energy_over_the_lowest_site_eV": 0.18, "place": "a bridge", "nearest_neighbours_A": "2 Ir at 2.46", "height_over_the_clean_slab's_outermost_atom_A": 2.02, "most_displaced_atom_of_the_slab": "Ir, by 0.07 Å", "adatom's_Bader_charge_e": 0.82, "adatom's_Hirshfeld_moment_muB": 4.52, "cell's_moment_muB": 4.19, "change_in_the_work_function_eV": -0.93, "adatom's_rough_share_of_the_motion_along_the_path": 0.98, "atoms_around_the_adatom_A": "Mn 0.00 0.00 0.00; Ir 0.75 -1.21 -2.00; Ir -0.68 1.25 -2.00; Ir -1.99 -1.15 -1.98; Ir 2.08 1.20 -1.98; Ir -0.64 -3.51 -2.02; Ir -3.36 1.20 -2.02; Ir 3.45 -1.15 -2.02; Ir 0.72 3.56 -2.03"}, "other site 1": {"energy_over_the_lowest_site_eV": 0.05, "place": "an fcc hollow (above no atom of the second layer)", "nearest_neighbours_A": "3 Ir at 2.54", "height_over_the_clean_slab's_outermost_atom_A": 2.0, "most_displaced_atom_of_the_slab": "Ir, by 0.06 Å", "adatom's_Bader_charge_e": 0.83, "adatom's_Hirshfeld_moment_muB": 4.45, "cell's_moment_muB": 4.02, "change_in_the_work_function_eV": -0.92, "atoms_around_the_adatom_A": "Mn 0.00 0.00 0.00; Ir 0.00 1.60 -1.96; Ir 1.39 -0.81 -1.96; Ir -1.39 -0.81 -1.96; Ir 2.72 1.57 -1.99; Ir -2.73 1.57 -1.99; Ir 0.00 -3.15 -1.99"}}, "clean_surface": {"work_function_eV": {"r²SCAN+rVV10": 5.57, "PBEsol": 5.57, "RPBE": 5.31}, "top_layer's_d_band_centre_from_the_Fermi_level_eV": {"r²SCAN+rVV10": {"Ir": -2.32}}}, "free_atom": {"moment_muB": {"r²SCAN+rVV10": 5.0, "PBEsol": 5.0, "RPBE": 5.0}}, "run_times": ["r²SCAN+rVV10 relaxation of a bulk metal in the DFT code (1 atoms): 12 s on 8 vCPUs (AMD EPYC).", "r²SCAN+rVV10 relaxation of a clean slab (64 atoms): 551 s on 16 vCPUs (AMD EPYC).", "search for sites and paths on the learned potential PET-OMat-S v1.0.0 (65 atoms): 128 s on 8 vCPUs (AMD EPYC).", "r²SCAN+rVV10 single points that steer the search in the DFT code, 2 runs (65 atoms): 210 to 432 s each on 16 vCPUs (AMD EPYC, Intel Xeon).", "search for sites and paths on the learned potential PET-OMat-S v1.0.0, corrected to the DFT points so far, 3 runs (65 atoms): 63 to 177 s each on 8 vCPUs (AMD EPYC, Intel Xeon).", "r²SCAN+rVV10 points that settle a minimum, and its search for lower states, in the DFT code, 2 runs (65 atoms): 491 to 570 s each on 16 vCPUs (AMD EPYC).", "r²SCAN+rVV10 points that settle a saddle, and its search for lower states, in the DFT code (65 atoms): 1,015 s on 16 vCPUs (Intel Xeon 6975P-C).", "r²SCAN+rVV10 single point of a clean slab, with the search for lower states, in the DFT code (64 atoms): 474 s on 16 vCPUs (AMD EPYC).", "r²SCAN+rVV10 states of a free atom in the DFT code (1 atoms): 38 s on 8 vCPUs (AMD EPYC).", "r²SCAN+rVV10 single points for the adatom's vibrations in the DFT code, 2 runs (65 atoms): 683 to 1,363 s each on 16 vCPUs (AMD EPYC, Intel Xeon).", "PBEsol relaxation of a bulk metal in the DFT code (1 atoms): 8 s on 8 vCPUs (AMD EPYC).", "PBEsol relaxation of a clean slab, 2 runs (64 atoms): 17 to 185 s each on 16 vCPUs (AMD EPYC).", "PBEsol single point of a clean slab, with the search for lower states, in the DFT code (64 atoms): 175 s on 16 vCPUs (AMD EPYC).", "PBEsol states of a free atom in the DFT code (1 atoms): 10 s on 8 vCPUs (AMD EPYC).", "PBEsol points that settle a minimum, and its search for lower states, in the DFT code, 2 runs (65 atoms): 215 to 562 s each on 16 vCPUs (AMD EPYC, Intel Xeon).", "PBEsol points that settle a saddle, and its search for lower states, in the DFT code (65 atoms): 461 s on 16 vCPUs (AMD EPYC).", "RPBE relaxation of a bulk metal in the DFT code (1 atoms): 9 s on 8 vCPUs (AMD EPYC).", "RPBE relaxation of a clean slab, 2 runs (64 atoms): 16 to 190 s each on 16 vCPUs (AMD EPYC).", "RPBE single point of a clean slab, with the search for lower states, in the DFT code (64 atoms): 210 s on 16 vCPUs (AMD EPYC).", "RPBE states of a free atom in the DFT code (1 atoms): 13 s on 8 vCPUs (AMD EPYC).", "RPBE points that settle a minimum, and its search for lower states, in the DFT code, 2 runs (65 atoms): 252 to 483 s each on 16 vCPUs (Intel Xeon, Intel Xeon 6975P-C).", "RPBE points that settle a saddle, and its search for lower states, in the DFT code (65 atoms): 254 s on 16 vCPUs (AMD EPYC)."]}